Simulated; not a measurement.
{"fragment": "SiH3", "formula": "SiH3", "covered_by": "F*, 8 in the cell, or 5.1 a nm²", "face": "PtSi(011)", "about": "Part of a network of reactions for the thermal atomic layer deposition of PtSi on itself. The slab was cut from the crystal at rev-vdW-DF2's lattice (a = 5.657, b = 3.626, c = 5.967 Å), and is 8.2 Å thick, with its lowest 50% of atoms held and Si outermost. In rev-vdW-DF2 it had the lowest surface energy of 37 endings of 9 low-index faces that aren't polar, each in its smallest cell, at chemical potentials midway between those of the film's equilibria with its two neighbouring solids. In rev-vdW-DF2's tests of this slab with Cl, CO and an adatom, a finer k-mesh than the energies' moved an energy of adsorption by up to 0.02 eV (1.4%), and more held layers by 0.11 eV (9.7%), where the percentages are of those energies' mean size.", "method": "Plane-wave PAW DFT in our DFT code. rev-vdW-DF2 made the structures and vibrations, from starts that learned potentials proposed, and r²SCAN+rVV10, optB88-vdW and RPBE are single points on those structures. optB88-vdW is close kin to rev-vdW-DF2, so their agreement shows little. RPBE has no dispersion, so it binds large fragments too weakly, to the slab and to each other. A star marks what is adsorbed. Energies are electronic, with no zero-point energy unless they say so. PET-MAD ran with D3 dispersion. The slab is Pt48Si48, with its lowest 48 atoms held, in a cell of 1.58 nm² by 25 Å, with a dipole correction. Its k-mesh is 2×2 shifted for structures and 2×2 shifted for energies, which are extrapolated from a Gaussian smearing of 0.2 eV. Each energy had a search for lower electronic states. rev-vdW-DF2's also tested for a magnet, and the other methods have spin only where it found one. In a bond or a structure the slab's atoms are marked (s) and the layer's (l), and z is from the slab's highest atom under the layer alone. Atoms count as bonded within 1.22 times the sum of their covalent radii plus 0.1 Å, and hollows of different stacking aren't told apart. Wavenumbers are with the slab held still, so by the reduced mass the stretch of a bond to one of its atoms is too low, by up to about half where that atom is much the lighter. The layer is held still too, so the stretch of a heavy atom's bond to one of its light atoms can be several times too low. The layer's copies are spectators, and whatever the equation names is added to them. Every structure has that same count, which stay whole on the slab but are arranged anew, and its energy is taken against the layer alone, as its own search arranged it, which needn't be the lowest way. What is added can squeeze the spectators into the rest of a small cell, which can cost more than on a wide face at this coverage. Only a metal atom that is added, bare or in a complex, may bond to spectators, and not if one of its ligands is their like. Any other bond to one counts as another species, and so as another step. Whether such a layer would form, or last at a process's temperature, isn't tested here.", "the_layer_alone_in_rev-vdW-DF2": {"copies_by_their_bonds": {"F to 1 Si": 8}}, "known_errors": ["Against 9 binding energies of H, O and small molecules on Ru, Rh and Ir, derived from measurements, the mean absolute error was 0.33 eV (29% of the mean size) in rev-vdW-DF2, 0.49 (43%) in r²SCAN+rVV10, 0.33 (29%) in optB88-vdW and 0.29 (25%) in RPBE. In rev-vdW-DF2, all of them were too strong. RPBE's error is mostly that of NH₃ and two alkanes, which it binds too weakly or not at all. In rev-vdW-DF2, 7 differences between them of over 0.2 eV (0.61 on average) were 25% off, and 100% had the right sign. So rev-vdW-DF2 missed our pass mark (0.2 eV and 25%, with differences under 50% off and 85% right in sign). Trends between faces are barely tested. No measured case had a halogen, a precursor or a large ligand, or was on Mo or a compound.", "That check is of clean faces. Among spectators only two values were checked, water's binding among O on Ru and CO's barrier to burning among O on Rh (with 0.44 of a layer, against the measured 0.5), and the mean absolute error was 0.18 eV (20% of the mean size) in rev-vdW-DF2, 0.33 (37%) in r²SCAN+rVV10, 0.18 (21%) in optB88-vdW and 0.27 (30%) in RPBE. These are too few for a pass.", "A lower arrangement may exist. A fragment that is no step's reactant has seldom had such a start.", "Of 161 random states and tops on covered faces, a search twice as long from another seed found one lower by over 0.1 eV for 29 (18%), by 1.12 eV at most, and only a higher one for 25. It found one for 1 of the 2 that had none.", "In 14 random cases with no spin in the narrower cells, VASP's r²SCAN+rVV10 gave the saddles' heights over their two ends within 0.008 eV of this program's on average (1.0% of their mean size), and 0.04 eV at worst."], "search": "The learned potential PET-MAD relaxed 64 starts, and then 32 changes to the lowest. Some were set aside, as one of the slab's atoms left its site (20 starts); it bonded to a spectator (14 starts); a spectator rose out of contact with the slab (3 starts). Another learned potential relaxed the lowest again. DFT relaxed 3 of the proposed structures.", "reaction": "SiH4(g) → SiH3* + 0.5 H2(g)", "its_energy_eV": {"covered": {"rev-vdW-DF2": -0.39, "r²SCAN+rVV10": -0.46, "optB88-vdW": -0.4, "RPBE": 0.23, "range": "0.69 eV, 186% of their mean size (0.07 eV without RPBE)", "signs": "differ, but only by RPBE's"}, "clean": {"rev-vdW-DF2": -0.9, "r²SCAN+rVV10": -1.05, "optB88-vdW": -0.91, "RPBE": -0.59}}, "rise_from_the_clean_face_eV": {"rev-vdW-DF2": 0.51, "r²SCAN+rVV10": 0.59, "optB88-vdW": 0.51, "RPBE": 0.82, "range": "0.31 eV, 51% of their mean size (0.08 eV without RPBE)", "signs": "agree"}, "in_rev-vdW-DF2": {"bonded": "Si to 1 Pt", "bonded_on_the_clean_face": "Si to 1 Si", "bonds_to_the_slab_Å": {"Si1–Pt(s)": [2.48]}, "own_bonds_Å": {"Si1–H2": 1.49, "Si1–H3": 1.49, "Si1–H4": 1.49}, "bader_charge_e": 0.39, "bader_charges_e": {"Si1": 2.29, "H2": -0.64, "H3": -0.62, "H4": -0.64}, "work_function_eV": {"the_layer_alone": 6.17, "with_it": 6.06}, "wavenumbers_cm-1": "107 131 259 284 536 539 844 920 941 2150 2177 2193", "to_the_nearest_spectators_Å": ["Si1–F(l) 3.11", "Si1–F(l) 3.26", "Si1–F(l) 3.28"], "structure_Å": "Si1 0.00 0.00 1.73; H2 1.42 0.31 2.05; H3 -0.89 0.77 2.64; H4 -0.27 -1.45 1.91; Pt(s) -0.46 0.62 -0.63; F(l) -0.07 3.11 1.67; F(l) -3.22 0.47 1.53; F(l) 1.97 -2.62 1.58"}, "run_times": ["a search for a fragment's layers with the learned potential PET-MAD (120 atoms): 4,439 s on 16 vCPUs (AMD EPYC).", "anneals by molecular dynamics, and relaxations with a learned potential, and not DFT (104 atoms): 102 s on one shared H100.", "relaxations with a learned potential, and not DFT, 2 runs (104 to 108 atoms): 1 s each on one shared H100.", "rev-vdW-DF2 relaxation of a slab in our DFT code, 6 runs (104 to 108 atoms): 71 to 128 s each on 16 vCPUs (AMD EPYC).", "rev-vdW-DF2 single point on a slab in our DFT code, with a search for lower electronic states, 3 runs (104 to 108 atoms): 52 to 448 s each on 16 vCPUs (AMD EPYC).", "a search for a fragment's poses with the learned potential PET-MAD (100 atoms): 115 s on 16 vCPUs (AMD EPYC).", "a search for a fragment's poses among spectators with the learned potential PET-MAD (108 atoms): 717 s on 16 vCPUs (Intel Xeon).", "r²SCAN+rVV10 single point on a slab in our DFT code, with a search for lower electronic states, 2 runs (104 to 108 atoms): 228 to 242 s each on 16 vCPUs (AMD EPYC, Intel Xeon).", "optB88-vdW single point on a slab in our DFT code, with a search for lower electronic states, 2 runs (104 to 108 atoms): 50 to 65 s each on 16 vCPUs (AMD EPYC).", "RPBE single point on a slab in our DFT code, with a search for lower electronic states, 2 runs (104 to 108 atoms): 36 to 90 s each on 16 vCPUs (AMD EPYC, Intel Xeon).", "rev-vdW-DF2 force constants of an adsorbate by finite differences in our DFT code (108 atoms): 478 s on 16 vCPUs (AMD EPYC)."]}